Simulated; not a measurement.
{"formula": "Cs3I2F", "space_group": "Cmcm", "property": "Bader charges", "method": {"name": "r²SCAN+rVV10, with Bader's analysis of the density", "program": "our DFT code", "known_error": "In our tests on over 100 crystals, our DFT code's and VASP's mean charges of an element differed by 0.01 e in the median, and by about 0.3 e at most, in perchlorates, where our DFT code's match a calculation with all the electrons."}, "notes": ["A Bader charge is not an oxidation state: in a salt it's usually smaller, and in an alloy it also counts how the atoms share the space.", "Our own script averages the atoms' charges, and gives any maximum of the density on a bond between two like atoms of a non-metal or metalloid to those atoms.", "The values leave out spin–orbit coupling.", "The remaining notes are on the crystal's structure and ground state.", "The gap of a halide in r²SCAN+rVV10 is typically 25 to 35% too narrow, by our tests.", "With spin–orbit coupling a gap in r²SCAN+rVV10 is usually too narrow, so it needn't be nearer the real one than the gap without."], "values": {"mean_charges_e": {"Cs": 0.83, "I": -0.81, "F": -0.88}, "mean_basin_volumes_Å3": {"Cs": 40.0, "I": 58.2, "F": 19.7}}, "structure": {"cell": {"a": 4.819, "b": 25.782, "c": 8.559}, "sites": [["Cs", "4c", 0, 0.2058, 0.25], ["Cs", "8f", 0, 0.4148, 0.0111], ["I", "4c", 0, 0.007, 0.25], ["I", "4c", 0, 0.8242, 0.25], ["F", "4c", 0, 0.6491, 0.25]], "relaxed_in": "r²SCAN+rVV10", "starting_structure": "a calculated one from the Alexandria database"}, "ground_state": {"method": "r²SCAN+rVV10", "program": "our DFT code", "energy_above_hull_meV_per_atom": 40, "magnetic_order": "none"}, "notes_on_the_results": {"notes": ["The basins leave out 4% of the cell, where the density is under 0.001 electrons per bohr³."]}, "run_times": {"this_property": ["Our DFT code, r²SCAN+rVV10 single point with Bader charges (12 atoms, 135 k-points): 19 s on 16 vCPUs (Intel Xeon)."]}}